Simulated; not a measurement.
{"formula": "CePtGa3", "space_group": "I4mm", "property": "a calculation that gave no result", "of": {"calculation": "magnetocrystalline anisotropy", "settings": {"functional": "r2SCAN", "self-consistent": false}}, "method": {"name": "magnetocrystalline anisotropy, for the crystal as relaxed in r²SCAN", "program": "dft"}, "notes": ["The remaining notes are on the crystal's structure and ground state.", "r²SCAN leaves the 4f electron of trivalent Ce at the Fermi level, which can make an insulator a metal. A partly filled 4f shell has several states in r²SCAN, and a calculation can end in one that is up to 0.1 eV per atom above the lowest.", "r²SCAN can give a metal moments that are too large, or that the real one lacks, and can choose the wrong order."], "caution": "The crystal's structure or ground state is in some doubt; see the notes after the results.", "structure": {"cell": {"a": 4.323, "c": 10.498}, "sites": [["Ce", "2a", 0, 0, 0], ["Pt", "2a", 0, 0, 0.3575], ["Ga", "2a", 0, 0, 0.5901], ["Ga", "4b", 0, 0.5, 0.2391]], "relaxed_in": "r²SCAN", "starting_structure": "a calculated one from the Open Quantum Materials Database"}, "ground_state": {"method": "r²SCAN", "program": "dft", "energy_above_hull_meV_per_atom": 6, "magnetic_order": "antiferromagnetic", "kind_of_order_is_decided_in_this_method": false}, "notes_on_the_results": {"notes": ["The anisotropy is not settled, since the spins' response to spin–orbit coupling could not be solved.", "The remaining notes are on the crystal's structure and ground state.", "The crystal lies 6 meV per atom above another structure of this formula, one built by analogy in space group Cmcm.", "The magnetic order is undecided, since the lowest states are too close to rank with confidence."]}, "run_times": {"this_calculation": ["r²SCAN single point with force-theorem magnetic anisotropy, stopped by an error (10 atoms, 240 k-points, spin-polarised): 4.0 min on 16 vCPUs (AMD EPYC)."]}}